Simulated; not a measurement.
{"formula": "Tl2MgSnS4", "space_group": "I-42m", "property": "refractive index and optical absorption", "method": {"name": "r²SCAN+rVV10 by independent particles, moved to HSE06's gap, without excitons, local fields, phonons or spin–orbit coupling", "program": "dft", "known_error": "In our tests on 54 crystals with direct gaps over 1.2 eV, it missed the refractive index measured below the gap by 3% on average, while Abbe numbers were about a quarter too high, and absorption near the edge was often only half the measured."}, "notes": ["If p, d or f levels of Tl form a band edge, spin–orbit coupling mixes them, which can brighten a weak or forbidden transition, though not one that parity forbids, and can shrink the spread between polarisations.", "The onsets share the error of HSE06's gap. In our tests on 56 compounds of Tl, Pb or Bi, HSE06 without spin–orbit coupling missed the measured gap by 0.5 eV on average, and was usually too wide.", "Coordinates of k are in the reciprocal axes of the conventional cell.", "The remaining notes are on the crystal's structure and ground state.", "Without spin–orbit coupling, a narrow gap in r²SCAN+rVV10 of a compound of Sb, Te, Hg or Tl can be too wide as well as too narrow.", "With spin–orbit coupling a gap in r²SCAN+rVV10 is usually too narrow, so it needn't be nearer the real one than the gap without."], "caution": "Some of these results are doubtful; see the notes after them.", "values": {"refractive_index_at_long_wavelengths": 2.64, "electronic_permittivity": 6.95, "refractive_index_at_589_nm": 2.88, "refractive_index_at_589_nm_by_polarisation": {"across c": 2.85, "along c": 2.95}, "birefringence_at_long_wavelengths": 0.111, "birefringence_at_589_nm": 0.102, "abbe_number": null, "onset_of_direct_absorption_at_1_per_μm_eV": 2.69, "onset_above_band_gap_eV": 1.33, "onset_of_direct_absorption_at_10_per_μm_eV": 3.1, "direct_absorption_at_589_nm_per_μm": 0.071, "efficiency_of_an_ideal_solar_cell_0.5_μm_thick_by_direct_absorption_percent": 5.7}, "structure": {"cell": {"a": 7.811, "c": 6.534}, "sites": [["Tl", "4c", 0, 0.5, 0], ["Mg", "2a", 0, 0, 0], ["Sn", "2b", 0, 0, 0.5], ["S", "8i", 0.1655, 0.1655, 0.2586]], "relaxed_in": "r²SCAN+rVV10", "starting_structure": "a calculated one, made by putting other elements into a structure from the Materials Project or the Crystallography Open Database and relaxing it with the learned potential PET-OMat"}, "ground_state": {"method": "r²SCAN+rVV10", "program": "dft", "energy_above_hull_meV_per_atom": 30, "magnetic_order": "none"}, "notes_on_the_results": {"notes": ["Every transition is moved up by 0.25 eV, which makes the least direct gap 1.36 eV, as in HSE06. That is also its band gap.", "The transition across r²SCAN+rVV10's least direct gap, at the zone-boundary point k = (1, 0, 0), is forbidden or nearly so: its Kane energy 2|p|²/m is under 0.01 eV. The first transition at that point whose mean Kane energy is 1 eV or more lies 1.40 eV higher.", "Direct absorption that is under 1 per μm, but can still matter in a thick piece, begins at the least direct gap of 1.36 eV.", "Some polarisation reaches 1 per μm at 2.59 eV, and at 2.93 eV all of them do, a spread of 0.33 eV. By axis, it is first reached at 2.59 eV across c and 2.93 eV along c.", "Up to 8 eV, the mean ε₂, smoothed by 0.1 eV, has peaks of 9.5 at 4.2 eV and 12 at 5.6 eV.", "Light of 589 nm lies above the direct gap, so the index there is the real part of a complex one, which we haven't tested and which can change fast with the wavelength. The mean index rises by 0.2558 from 656 to 486 nm, for an Abbe number of 7.4, which doesn't count, since the crystal absorbs at or near those wavelengths.", "Sunlight (AM1.5G) offers 34.2 mA/cm² above the band gap of 1.36 eV, of which a film 500 nm thick on a mirror, with no reflection at its front, absorbs 6.1. With only the radiative loss of a perfect absorber with that gap, a film's efficiency would be 5.7%.", "Spin–orbit coupling, which is left out, narrows the least direct gap by 0.21 eV, and may move the onsets by as much. The absorption at 589 nm could then be much stronger."]}, "run_times": {"this_property": ["HSE06 single point with band energies (8 atoms, 5×5×5 k-mesh, bands at 1 k-point): 22 s on 16 vCPUs (Intel Xeon).", "r²SCAN+rVV10 single point with independent-particle optics (8 atoms, 5×5×5 k-mesh, 74 bands, k·p interpolation between the k-points): 39 s on 4 vCPUs (Intel Xeon).", "r²SCAN+rVV10 single point with independent-particle optics (8 atoms, 5×5×5 k-mesh, 1 k-point for the optics, 13 empty bands): 20 s on 4 vCPUs (Intel Xeon).", "Together these used 9.8 vCPU-minutes."]}}